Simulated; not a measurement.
{"material": "amorphous Ho₀.₆Al₀.₄O₁.₅ on GaN", "family": "amorphous insulators on GaN and silicon carbide", "design": {"channel": "GaN", "host": "Ho", "guest": "Al", "share": 0.4, "nitrogen": 0}, "what": "one cell of amorphous Ho₀.₆Al₀.₄O₁.₅", "formula": "Al17Ho25O63", "method": "Quenched from the melt with the learned potential PET-MAD, which also gave the vibrations, and relaxed with its cell in r²SCAN (our DFT code). The gap with vibrations is from one snapshot, so its difference from the gap at rest is noisy. A gap is at Γ. It passes over one filled level for every 20 anions, and up to as many empty ones that are spread over fewer than ten atoms. The optical permittivity is from r²SCAN in VASP.", "check_against_measurements": {"summary": "Barriers for holes were compared with 18 photoemission values from three groups, mostly of simple oxides on GaN. A change of insulator within one group's values was 0.63 eV off, against 1.03 eV for predicting no change, but among the metal oxides alone it was hardly better than predicting no change. Barriers for electrons failed the same check (1.6 eV off, no better than no change), and oxynitrides, the interface's own dipole and the other properties are unchecked.", "properties": {"barrier for holes": {"bar": "missed, with an error in a change of 0.63 eV, where 0.5 was allowed and predicting no change gives 1.03", "least_change_taken_as_resolved": "0.65 eV"}}, "failed": {"barrier for electrons": "an error in a change of 1.63 eV, against a bar of 0.50 and 1.60 for predicting no change"}}, "known_limit": "Against 12 measured cases on GaN and SiC, ten of this method's conduction edges were within about 0.8 eV, as often high as low. MgO's was about 3 eV too low, and that of an oxide of Al and Ti 1.5 eV too high. So a change in the barrier for electrons between insulators was no better than predicting none. Where our DFT code holds a lanthanide's 4f shell in the core, it uses pslibrary's PAW files with an added f projector. That projector was set by agreement with VASP, so a repeat in VASP isn't wholly independent.", "caveats": ["The learned potential treated Ho as Y. DFT has Ho with its 4f shell in the core, so the edges leave out any 4f levels.", "By our own rule, a cell is partly crystallised if its cations' strongest Bragg peak is over half a perfect crystal's. Glassy ones have 0.15 to 0.4 of it, and some lie between.", "The hybrid's gaps of these glasses can miss those of real films by about 2 eV either way. Silica's is 9.9 eV against a measured 8.9 (Afanas'ev and Stesmans, 2000), and MgO's barriers on GaN are 2.3 eV for holes and 0.1 for electrons, against a measured 1.2 and 2.8 (Supardan and colleagues, 2019)."], "quench_ps": 13.8, "partly_crystallised": false, "density_g_cm3": 6.46, "optical_permittivity_zz": 3.309, "gap_ev": {"r2scan": 4.094, "hse06": 5.129, "dielectric_dependent_pbe0": 6.351, "dielectric_dependent_pbe0_with_vibrations": 6.099}, "cations": {"Al": {"anions_around": 4.235, "median_bond_angstrom": 1.777}, "Ho": {"anions_around": 6.2, "median_bond_angstrom": 2.27}}, "largest_force_left_ev_angstrom": 0.017, "structure_from_learned_potential": {"lattice_angstrom": [[11.346, 0.0, 0.0], [0.0, 11.346, 0.0], [0.0, 0.0, 11.346]], "sites_fractional": [["O", 0.88, 0.2773, 0.5252], ["Al", 0.8955, 0.2727, 0.6778], ["Ho", 0.4986, 0.2489, 0.2507], ["Ho", 0.9684, 0.9438, 0.3533], ["Al", 0.2794, 0.9756, 0.6192], ["O", 0.0531, 0.1193, 0.4058], ["O", 0.4425, 0.1426, 0.0592], ["Al", 0.4614, 0.0483, 0.4635], ["O", 0.0849, 0.3873, 0.2881], ["O", 0.5025, 0.1242, 0.5934], ["Ho", 0.1095, 0.6513, 0.9471], ["O", 0.3761, 0.1299, 0.3647], ["O", 0.7309, 0.4968, 0.3383], ["Al", 0.501, 0.0117, 0.9917], ["O", 0.1507, 0.5574, 0.1183], ["O", 0.1413, 0.4839, 0.8422], ["O", 0.1707, 0.0709, 0.2041], ["O", 0.9771, 0.5698, 0.3499], ["O", 0.557, 0.8563, 0.6628], ["Ho", 0.622, 0.6417, 0.7019], ["O", 0.528, 0.6966, 0.8684], ["O", 0.2026, 0.1049, 0.6473], ["Al", 0.653, 0.3816, 0.7399], ["O", 0.647, 0.1365, 0.2118], ["O", 0.7059, 0.4925, 0.8375], ["O", 0.4287, 0.6706, 0.6167], ["O", 0.5706, 0.0546, 0.859], ["Ho", 0.7667, 0.0831, 0.8559], ["O", 0.7028, 0.0351, 0.6755], ["O", 0.6319, 0.4617, 0.6051], ["O", 0.9703, 0.8047, 0.21], ["Ho", 0.5743, 0.5749, 0.2056], ["Ho", 0.6962, 0.7776, 0.9594], ["Ho", 0.345, 0.5157, 0.5246], ["O", 0.5506, 0.3935, 0.1383], ["O", 0.8238, 0.1814, 0.0173], ["O", 0.5012, 0.5422, 0.4016], ["O", 0.3605, 0.9332, 0.4933], ["Ho", 0.234, 0.1617, 0.0489], ["O", 0.6894, 0.7076, 0.5281], ["Al", 0.9163, 0.1828, 0.4108], ["Ho", 0.0754, 0.0047, 0.778], ["O", 0.0547, 0.8363, 0.9092], ["O", 0.6954, 0.6096, 0.0618], ["O", 0.2128, 0.6059, 0.4101], ["O", 0.2893, 0.6883, 0.897], ["Ho", 0.2692, 0.9461, 0.305], ["Al", 0.4177, 0.6264, 0.9562], ["O", 0.8661, 0.2434, 0.2735], ["Ho", 0.6425, 0.9404, 0.2417], ["Ho", 0.1993, 0.229, 0.3515], ["Al", 0.175, 0.4096, 0.1573], ["O", 0.2326, 0.8151, 0.1603], ["O", 0.9406, 0.1535, 0.7691], ["Ho", 0.1206, 0.6943, 0.2607], ["Ho", 0.4862, 0.3167, 0.9727], ["O", 0.3897, 0.9047, 0.9783], ["Al", 0.7946, 0.1492, 0.1682], ["O", 0.5906, 0.2996, 0.4198], ["O", 0.0126, 0.6611, 0.7543], ["Ho", 0.3618, 0.222, 0.7037], ["Ho", 0.8953, 0.4282, 0.2335], ["O", 0.8845, 0.6687, 0.9433], ["O", 0.8414, 0.9165, 0.9223], ["O", 0.3248, 0.411, 0.6902], ["Ho", 0.0718, 0.7476, 0.5744], ["Al", 0.5461, 0.0075, 0.7081], ["O", 0.5908, 0.9726, 0.4314], ["O", 0.9517, 0.8802, 0.6962], ["Al", 0.9196, 0.7795, 0.8246], ["O", 0.2032, 0.8552, 0.6763], ["O", 0.1336, 0.8488, 0.4037], ["Ho", 0.9857, 0.9391, 0.0598], ["Al", 0.1066, 0.486, 0.4264], ["Ho", 0.7764, 0.8735, 0.6056], ["Al", 0.3791, 0.8197, 0.1102], ["Al", 0.6218, 0.4497, 0.4469], ["Al", 0.795, 0.5393, 0.9634], ["O", 0.3015, 0.2702, 0.8832], ["O", 0.2979, 0.3147, 0.1914], ["O", 0.9079, 0.8047, 0.4751], ["Ho", 0.8094, 0.6762, 0.3745], ["Al", 0.2815, 0.423, 0.8377], ["O", 0.1117, 0.3142, 0.0548], ["O", 0.6169, 0.9257, 0.0526], ["Ho", 0.3807, 0.8024, 0.7739], ["O", 0.8272, 0.0576, 0.448], ["O", 0.9512, 0.3906, 0.7561], ["O", 0.4437, 0.8908, 0.2365], ["O", 0.3858, 0.9967, 0.7341], ["Al", 0.0411, 0.5111, 0.7228], ["O", 0.8798, 0.4332, 0.0385], ["O", 0.2199, 0.3758, 0.4683], ["O", 0.0706, 0.5351, 0.5743], ["O", 0.0795, 0.0864, 0.9556], ["Ho", 0.9731, 0.2853, 0.9372], ["O", 0.4413, 0.676, 0.1003], ["O", 0.7445, 0.2618, 0.7132], ["Ho", 0.5191, 0.7767, 0.469], ["Ho", 0.6923, 0.1698, 0.5326], ["O", 0.8497, 0.0059, 0.1958], ["O", 0.3885, 0.4783, 0.9369], ["O", 0.529, 0.3069, 0.79], ["O", 0.6508, 0.7495, 0.2932], ["O", 0.7639, 0.7572, 0.7678]]}, "structure_after_r2scan": {"lattice_angstrom": [[11.412, 0.022, -0.048], [0.022, 11.206, 0.118], [-0.048, 0.118, 11.238]], "sites_fractional": [["O", 0.8786, 0.2767, 0.5229], ["Al", 0.8962, 0.2726, 0.6765], ["Ho", 0.4969, 0.2493, 0.2474], ["Ho", 0.9709, 0.9408, 0.3467], ["Al", 0.2782, 0.9827, 0.6253], ["O", 0.0527, 0.1143, 0.4077], ["O", 0.4549, 0.1609, 0.061], ["Al", 0.4617, 0.0486, 0.4665], ["O", 0.0848, 0.3835, 0.2854], ["O", 0.4995, 0.122, 0.5994], ["Ho", 0.1087, 0.6583, 0.9408], ["O", 0.3773, 0.1297, 0.3636], ["O", 0.7326, 0.4888, 0.3371], ["Al", 0.499, 0.0202, 0.0026], ["O", 0.1483, 0.5575, 0.1114], ["O", 0.1446, 0.4924, 0.8359], ["O", 0.1766, 0.0714, 0.2098], ["O", 0.9761, 0.5682, 0.344], ["O", 0.5544, 0.85, 0.6544], ["Ho", 0.6217, 0.6421, 0.6999], ["O", 0.5219, 0.7045, 0.8604], ["O", 0.2069, 0.1135, 0.6566], ["Al", 0.655, 0.3797, 0.7389], ["O", 0.648, 0.1374, 0.2099], ["O", 0.7048, 0.493, 0.8354], ["O", 0.4257, 0.6656, 0.5999], ["O", 0.5729, 0.0384, 0.8656], ["Ho", 0.7622, 0.0877, 0.851], ["O", 0.698, 0.0309, 0.6772], ["O", 0.6327, 0.4611, 0.6026], ["O", 0.9918, 0.8192, 0.1945], ["Ho", 0.5798, 0.5778, 0.2035], ["Ho", 0.6868, 0.7801, 0.9576], ["Ho", 0.3487, 0.5088, 0.511], ["O", 0.5506, 0.3999, 0.1402], ["O", 0.8349, 0.1693, 0.0173], ["O", 0.505, 0.5416, 0.3939], ["O", 0.3591, 0.935, 0.5017], ["Ho", 0.2434, 0.1502, 0.0492], ["O", 0.6884, 0.7053, 0.5281], ["Al", 0.9164, 0.1787, 0.4128], ["Ho", 0.0731, 0.0042, 0.7761], ["O", 0.0451, 0.8425, 0.9053], ["O", 0.6974, 0.6096, 0.0577], ["O", 0.216, 0.5945, 0.401], ["O", 0.2864, 0.7079, 0.8936], ["Ho", 0.2678, 0.9401, 0.3155], ["Al", 0.4122, 0.6416, 0.955], ["O", 0.869, 0.2402, 0.2716], ["Ho", 0.6503, 0.941, 0.2504], ["Ho", 0.1993, 0.2253, 0.3501], ["Al", 0.1755, 0.4072, 0.153], ["O", 0.253, 0.803, 0.1848], ["O", 0.9393, 0.1496, 0.7681], ["Ho", 0.1223, 0.6909, 0.2565], ["Ho", 0.4852, 0.3325, 0.9728], ["O", 0.3671, 0.947, 0.0286], ["Al", 0.7946, 0.1476, 0.1686], ["O", 0.5867, 0.2947, 0.4208], ["O", 0.0083, 0.6635, 0.7531], ["Ho", 0.3655, 0.2269, 0.7072], ["Ho", 0.8968, 0.4265, 0.2307], ["O", 0.8846, 0.6683, 0.9426], ["O", 0.8287, 0.9171, 0.9212], ["O", 0.3322, 0.4163, 0.6875], ["Ho", 0.062, 0.7537, 0.5756], ["Al", 0.5431, 0.9988, 0.7123], ["O", 0.5957, 0.9787, 0.4382], ["O", 0.9452, 0.8825, 0.6912], ["Al", 0.9117, 0.7812, 0.823], ["O", 0.1952, 0.86, 0.6721], ["O", 0.1299, 0.8428, 0.406], ["Ho", 0.9737, 0.9496, 0.051], ["Al", 0.1055, 0.4819, 0.4257], ["Ho", 0.7721, 0.8753, 0.5982], ["Al", 0.3945, 0.8282, 0.1324], ["Al", 0.6217, 0.4449, 0.4442], ["Al", 0.7969, 0.5383, 0.9612], ["O", 0.3069, 0.276, 0.8845], ["O", 0.3002, 0.3157, 0.1942], ["O", 0.9036, 0.805, 0.4688], ["Ho", 0.8077, 0.6646, 0.385], ["Al", 0.2824, 0.4289, 0.8339], ["O", 0.1185, 0.3072, 0.0519], ["O", 0.5968, 0.9122, 0.0682], ["Ho", 0.376, 0.7866, 0.741], ["O", 0.8262, 0.0534, 0.4495], ["O", 0.9533, 0.389, 0.7569], ["O", 0.4535, 0.8736, 0.275], ["O", 0.3856, 0.9839, 0.7417], ["Al", 0.0386, 0.5132, 0.7201], ["O", 0.8797, 0.4259, 0.0357], ["O", 0.2152, 0.3682, 0.4742], ["O", 0.0627, 0.5402, 0.5694], ["O", 0.0848, 0.0871, 0.9526], ["Ho", 0.9788, 0.2784, 0.9373], ["O", 0.4523, 0.6864, 0.0969], ["O", 0.7464, 0.2592, 0.712], ["Ho", 0.5194, 0.7771, 0.4582], ["Ho", 0.6908, 0.165, 0.5325], ["O", 0.8417, 0.9993, 0.1987], ["O", 0.3844, 0.492, 0.9332], ["O", 0.5351, 0.3023, 0.7941], ["O", 0.665, 0.7472, 0.2911], ["O", 0.7589, 0.7579, 0.7652]]}, "run_times": ["r²SCAN and HSE06 on the channel's crystal in our DFT code (4 atoms): 11 s on 16 vCPUs (Intel Xeon).", "melt, quench and vibrations of the glass with PET-MAD, 6 runs (105 atoms): 2,509 to 5,559 s each on 4 vCPUs (AMD EPYC).", "r²SCAN relaxation of the glass in our DFT code, 6 runs (105 atoms): 148 to 268 s each on 16 vCPUs (AMD EPYC, Intel Xeon).", "levels of the glass in our DFT code, once with HSE06 and twice with dielectric-dependent PBE0, 6 runs (105 atoms): 164 to 646 s each on 16 vCPUs (AMD EPYC, Intel Xeon).", "melt and quench of the insulator on the channel with PET-MAD, 10 runs (287 atoms): 1,121 to 1,244 s each on 16 vCPUs (AMD EPYC).", "r²SCAN relaxation of the stack in our DFT code, 10 runs (377 atoms): 334 to 867 s each on 16 vCPUs (AMD EPYC, Intel Xeon)."]}